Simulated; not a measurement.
{"formula": "SrIn2As2", "space_group": "P2_1/m", "property": "relaxed structure and formation energy", "method": {"name": "r²SCAN+rVV10", "program": "dft"}, "notes": ["The hull is built from a list of measured and predicted phases of these elements, in the same method. Most of those were relaxed by a learned potential and then loosely by DFT, which in a few left the potential's cell as it was.", "A label such as Sr1 counts that element's sites, in the structure's order.", "The formation energy is relative to fcc Sr (ferromagnetic in r²SCAN+rVV10, unlike the real metal; the moments lower that metal by about 8 meV per Sr atom), fcc In and grey As."], "caution": "Some of these results are doubtful; see the notes after them.", "structure": {"cell": {"a": 9.976, "b": 4.245, "c": 13.1, "beta": 93.92}, "sites": [["Sr", "2e", 0.0608, 0.25, 0.3453], ["Sr", "2e", 0.6455, 0.25, 0.9043], ["In", "2e", 0.0393, 0.25, 0.9049], ["In", "2e", 0.2599, 0.25, 0.787], ["In", "2e", 0.4605, 0.25, 0.3349], ["In", "2e", 0.6915, 0.25, 0.4648], ["As", "2e", 0.1296, 0.25, 0.1071], ["As", "2e", 0.1592, 0.25, 0.5899], ["As", "2e", 0.5844, 0.25, 0.1526], ["As", "2e", 0.7064, 0.25, 0.669]], "relaxed_in": "r²SCAN+rVV10", "before_relaxation": {"source": "a guess, made by putting other elements into a known structure and scaling its cell", "space_group": "P2_1/m", "cell": {"a": 10.153, "b": 4.258, "c": 13.228, "beta": 95.33}, "sites": [["Sr", "2e", 0.0527, 0.25, 0.3446], ["Sr", "2e", 0.6587, 0.25, 0.9105], ["In", "2e", 0.0517, 0.25, 0.9041], ["In", "2e", 0.2717, 0.25, 0.7828], ["In", "2e", 0.454, 0.25, 0.3363], ["In", "2e", 0.6869, 0.25, 0.4671], ["As", "2e", 0.109, 0.25, 0.1055], ["As", "2e", 0.1759, 0.25, 0.5886], ["As", "2e", 0.5781, 0.25, 0.1624], ["As", "2e", 0.7037, 0.25, 0.6671]]}}, "values": {"formation_energy_eV_per_atom": -0.756, "energy_above_hull_meV_per_atom": 41, "cohesive_energy_eV_per_atom": 3.43, "band_gap_eV": 0.44, "gap_is_direct": false, "least_direct_gap_eV": 0.46, "density_g_per_cm3": 5.61, "volume_Å3_per_atom": 27.67, "magnetic_order": "none", "dimensions_of_bonding": 3, "is_polar": false, "nearest_neighbours_Å": {"In–As": 2.67, "Sr–As": 3.1}, "neighbours": {"Sr1": "6 As at 3.16 to 3.29 Å [SrAs₆ octahedron, angles 75 to 117°]", "Sr2": "6 As (2 at 3.10, 3 at 3.18 and 1 at 3.35 Å) [SrAs₆ octahedron, angles 76 to 103°]", "In1, In2, In3 and In4": "3 As at 2.67 to 2.76 Å and 1 In at 2.77 Å [InAs₃, with angles of 103 to 116°]", "As1, As2 and As3": "3 In at 2.71 to 2.76 Å and 3 Sr at 3.10 to 3.35 Å", "As4": "3 In (1 at 2.67 and 2 at 2.70 Å) and 3 Sr (2 at 3.16 and 1 at 3.18 Å)"}, "shortest_distances_of_other_pairs_Å": {"Sr–In": 3.87}, "lowest_mixture_of_other_formulas": [{"formula": "Sr3In2As4", "space_group": "Pnnm", "share_of_atoms": 0.6, "formation_energy_eV_per_atom": -1.067, "structure_is_by_analogy": true}, {"formula": "InAs", "space_group": "F-43m", "share_of_atoms": 0.267, "formation_energy_eV_per_atom": -0.36, "structure_is_from": "the Materials Project"}, {"formula": "In", "share_of_atoms": 0.133}], "energy_above_that_mixture_meV_per_atom": -20}, "notes_on_the_results": {"notes": ["DFT reaches this structure both by itself and after a learned potential has taken the relaxation's first steps. No distortion of lower symmetry was looked for, except any that an order of spins or orbitals brings, so the crystal may be unstable against one.", "With a gap as narrow as this crystal's, r²SCAN+rVV10 can put the wrong valley lowest, as it does in Ge.", "Through its 6 As, each Sr shares edges with 6 Sr and 4 In, and corners with 10 In. Through its 3 As, In1 shares edges with 1 Sr and 2 In, and corners with 7 Sr and 2 In (In–As–In 103°). Through its 3 As, In2 shares an edge with 1 Sr, and corners with 7 Sr and 6 In (In–As–In 92 to 103°). Through their 3 As, In3 and In4 each share edges with 3 Sr, and corners with 3 Sr and 6 In (In–As–In 89 to 104°).", "The crystal lies 41 meV per atom above another structure of this formula, one from the Materials Project in space group P6_3/mmc. That structure has a formation energy of −0.797 eV per atom and 28.1 Å³ per atom, and is listed with 10 atoms in its primitive cell. On its own mesh of k-points, that structure's gap is 0.1 eV in r²SCAN+rVV10 (a full calculation, which looks between those k-points, may find it up to 1 eV narrower, or closed).", "No moments survive from a start with parallel spins.", "The band gap is indirect, from a point near k = (0.42, 0, 0.45) to the zone-boundary point k = (0.5, 0, −0.5). At their nearest, the two edges' k-points lie 0.05 Å⁻¹ apart. The least direct gap lies at the zone-boundary point k = (0.5, 0, −0.5). Here k is in the reciprocal axes of the conventional cell.", "In r²SCAN+rVV10, a gap as narrow as this crystal's is often half the real one, or less."], "on_the_method": {"known_error": "On compounds with a large volume per atom in our tests, it missed measured formation enthalpies by 0.06 eV per atom and volumes by 1.7% on average. Its competing phases and elements may have used any of our builds. Put on one zero, their energies agreed within 0.13 meV per atom in nine of ten, but about one magnetic run in fifty ended in another state."}}, "run_times": {"relaxation_and_ground_state": ["The learned potential PET-MAD, first guess at the structure, which DFT may not use (20 atoms): 17 s on 4 vCPUs (AMD EPYC).", "r²SCAN+rVV10 single point, 3 runs (20 atoms): from 9 s (20 k-points, spin-polarised) to 16 s (72 k-points) on 16 vCPUs, summing to 37 s.", "r²SCAN+rVV10 relaxation, 2 runs (20 atoms, 7 steps): 23 s (20 k-points) and 35 s (36 k-points) on 16 vCPUs (Intel Xeon).", "r²SCAN+rVV10 single point with band energies, 3 runs (20 atoms, 48 k-points): from 18 s (bands at 25 k-points) to 44 s (bands at 99 k-points) on 16 vCPUs (Intel Xeon), summing to 84 s.", "Together these used 49 vCPU-minutes."]}}